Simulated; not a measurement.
{"formula": "La2Cu2O5", "space_group": "Pbam", "property": "band gap and magnetic moments under pressure", "method": {"name": "r²SCAN, from cells of slightly less and more volume with the shape and atoms relaxed, at 0 K", "program": "dft", "known_error": "In our tests of r²SCAN on nine mostly stiff crystals without moments, the gap's dE/d ln V was on average 1.0 eV from the measured one and its dE/dP 7 meV per GPa, though a soft crystal's error per GPa can be many times that, and those tests say nothing of a magnet's slopes."}, "notes": ["The remaining notes are on the crystal's structure and ground state.", "r²SCAN can choose the wrong magnetic order, or give one to a crystal that really has none."], "caution": "Some of these results are doubtful; see the notes after them.", "structure": {"cell": {"a": 5.472, "b": 10.504, "c": 3.883}, "sites": [["La", "4g", 0.193, 0.1382, 0], ["Cu", "4h", 0.2056, 0.3945, 0.5], ["O", "2b", 0, 0, 0.5], ["O", "4g", 0.2135, 0.3964, 0], ["O", "4h", 0.0768, 0.7113, 0.5]], "relaxed_in": "r²SCAN", "starting_structure": "a measured one from the Crystallography Open Database"}, "values": {"gap_slope_with_pressure_meV_per_GPa": -10.9, "gap_slope_with_log_volume_eV": 1.47, "least_direct_gap_slope_with_log_volume_eV": null, "log_moment_slope_with_log_volume": 0.26, "hydrostatic_bulk_modulus_GPa": 135}, "ground_state": {"method": "r²SCAN", "program": "dft", "energy_above_hull_meV_per_atom": 13, "band_gap_eV": 0.87, "magnetic_order": "antiferromagnetic"}, "notes_on_the_results": {"notes": ["With 2% less and more volume (steps of 0.02 in ln V), and the shape and atoms relaxed, in the same magnetic order, the pressure changes by +2.83 and −2.57 GPa, which is a bulk modulus of 135 GPa. Each 1% of volume changes a by 0.42%, b by 0.33% and c by 0.25%.", "The r²SCAN gap changes by −31 meV when squeezed and by +28 meV when stretched, so dE/d ln V is 1.47 eV and dE/dP is −10.9 meV per GPa.", "The least direct gap changes by −38 meV when squeezed and by +21 meV when stretched. Those make no single slope. The squeezed side alone gives a dE/d ln V of 1.90 eV and the stretched side 1.07, and neither counts as a result.", "The integral of the spin density's size, which is 0.17 μB per atom, changes by −0.56% when squeezed and by +0.50% when stretched, so d ln m/d ln V is 0.26.", "The remaining notes are on the crystal's structure and ground state.", "Without a U, the gap in r²SCAN of a compound with moments on an open d shell can be several times too narrow."]}, "run_times": {"this_property": ["r²SCAN relaxation in a fixed cell, 8 runs (36 atoms, 96 k-points, spin-polarised): from 92 s (5 steps) to 4.8 min (6 steps) on 16 vCPUs, summing to 26 min.", "r²SCAN single point with band energies, 3 runs (36 atoms, 96 k-points, spin-polarised): from 43 s (bands at 56 k-points) to 2.9 min (bands at 55 k-points) on 16 vCPUs, summing to 4.7 min.", "Together these used 8.1 vCPU-hours."]}}